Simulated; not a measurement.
{"formula": "NaAgAu2Br6", "space_group": "P1", "property": "Bader charges", "method": {"name": "r²SCAN+rVV10, with Bader's analysis of the density", "program": "our DFT code", "known_error": "In our tests on over 100 crystals, our DFT code's and VASP's mean charges of an element differed by 0.01 e in the median, and by about 0.3 e at most, in perchlorates, where our DFT code's match a calculation with all the electrons."}, "notes": ["Sites are numbered by element in the order of the structure's list, and are given only where an element's atoms differ by 0.05 e or more.", "A Bader charge is not an oxidation state: in a salt it's usually smaller, and in an alloy it also counts how the atoms share the space.", "Our own script averages the atoms' charges, and gives any maximum of the density on a bond between two like atoms of a non-metal or metalloid to those atoms.", "The values leave out spin–orbit coupling.", "The remaining notes are on the crystal's structure and ground state.", "r²SCAN+rVV10 puts Cu's and Ag's filled d levels too high, so such a compound's gap is typically 1 to 2 eV too narrow, and can close."], "caution": "The crystal's structure or ground state is in some doubt; see the notes after the results.", "values": {"mean_charges_e": {"Na": 0.88, "Ag": 0.52, "Au": 0.39, "Br": -0.36}, "charges_of_unlike_sites_e": {"Au1": 0.51, "Au2": 0.26, "Br1": -0.34, "Br2": -0.36, "Br3": -0.34, "Br4": -0.25, "Br5": -0.54, "Br6": -0.33}, "mean_basin_volumes_Å3": {"Na": 10.3, "Ag": 20.5, "Au": 23.4, "Br": 34.8}}, "structure": {"cell": {"a": 6.574, "b": 7.482, "c": 7.863, "alpha": 56.12, "beta": 89, "gamma": 67.43}, "sites": [["Na", "1a", 0, 0, 0], ["Ag", "1a", 0.5039, 0.9237, 0.7375], ["Au", "1a", 0.1242, 0.5364, 0.7289], ["Au", "1a", 0.5188, 0.9263, 0.3907], ["Br", "1a", -0.0744, 0.3981, 0.013], ["Br", "1a", 0.0064, 0.3722, 0.5698], ["Br", "1a", 0.2753, 0.671, -0.0986], ["Br", "1a", 0.3259, 0.6787, 0.4384], ["Br", "1a", 0.5756, 0.9896, 0.0201], ["Br", "1a", 0.6997, 1.1377, 0.4334]], "relaxed_in": "r²SCAN+rVV10", "starting_structure": "a calculated one from the Alexandria database"}, "ground_state": {"method": "r²SCAN+rVV10", "program": "our DFT code", "energy_above_hull_meV_per_atom": 71, "magnetic_order": "none"}, "notes_on_the_results": {"notes": ["The remaining notes are on the crystal's structure and ground state.", "The crystal's relaxation moved far from the starting structure."]}, "run_times": {"this_property": ["Our DFT code, r²SCAN+rVV10 single point with Bader charges (10 atoms, 150 k-points): 41 s on 16 vCPUs (Intel Xeon)."]}}